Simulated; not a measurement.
{"formula": "SiP", "space_group": "Cmc2_1", "property": "point defect", "of": {"defect": "Si vacancy", "site": ["Si", "4a", 0, 0.205, 0.4438]}, "method": {"name": "r²SCAN+rVV10 supercell at one k-point, searched from several starting structures in PBEsol, corrected for its size, and set against HSE06's band edges", "program": "VASP 6.6.1, with our DFT code for the band edges and the permittivity, and pydefect 0.10.1 for the correction"}, "notes": ["Two or more of the vacancy's holes can bond the anions around it in many ways, and the search began from few of those. In our tests on cations' vacancies a wider one lowered some states by over 1 eV, and changed the stable charges of 25 of 38, mostly by adding a positive one low in the gap. So at the charges that hold that many holes the energy may be too high, and a stable charge or a level may be missing or wrong.", "The remaining notes are on the crystal's structure and ground state.", "The gap in r²SCAN+rVV10 is typically 20 to 30% too narrow, by our tests."], "caution": "Some of these results are doubtful; see the notes after them.", "structure": {"cell": {"a": 3.518, "b": 20.508, "c": 13.829}, "sites": [["Si", "4a", 0, 0.0599, 0], ["Si", "4a", 0, 0.1707, 0.0416], ["Si", "4a", 0, 0.202, 0.6129], ["Si", "4a", 0, 0.205, 0.4438], ["Si", "4a", 0, 0.4326, 0.9288], ["Si", "4a", 0, 0.4356, 0.0981], ["P", "4a", 0, 0.0004, 0.6401], ["P", "4a", 0, 0.1138, 0.3521], ["P", "4a", 0, 0.2311, 0.9018], ["P", "4a", 0, 0.3106, 0.6423], ["P", "4a", 0, 0.3444, 0.1897], ["P", "4a", 0, 0.4589, 0.3993]], "relaxed_in": "r²SCAN+rVV10", "starting_structure": "a measured one from the Crystallography Open Database"}, "values": {"host_band_gap_eV": 1.87, "stable_charges": [0, -1, -2], "further_charges_may_be_stable": true, "transition_levels": [{"charges": "0/-1", "above_valence_band_eV": 1.29, "below_conduction_band_eV": 0.58}, {"charges": "-1/-2", "above_valence_band_eV": 1.36, "below_conduction_band_eV": 0.51}], "formation_energy_with_fermi_level_at_valence_band_top_eV": {"0": 2.2, "-1": 3.49, "-2": 4.85}, "formation_energy_with_fermi_level_in_mid_gap_eV": 2.2, "growth_for_these_energies": {"favours_the_defect": "most", "chemical_potentials_from_elements_at_0_K_eV": {"Si": -0.17}, "in_equilibrium_with": ["solid SiP₂ from the Materials Project"]}, "opposite_growth": {"chemical_potentials_from_elements_at_0_K_eV": {"Si": 0.0}, "in_equilibrium_with": ["elemental Si"], "adds_to_formation_energy_eV": 0.17}, "unpaired_electrons": {"0": 0, "-1": 1, "-2": 0}, "capture_of_a_carrier": {"charge_before": -1, "captures": "hole", "zero_phonon_line_eV": 1.29, "relaxation_energy_eV": 0.21, "mean_phonon_energy_meV": 37, "huang_rhys_factor": 5.7, "classical_barrier_to_nonradiative_capture_eV": 1.34, "emission_peak_if_radiative_eV": 1.07, "emission_width_at_300_K_eV": 0.27}}, "ground_state": {"method": "r²SCAN+rVV10", "program": "our DFT code", "energy_above_hull_meV_per_atom": 0, "magnetic_order": "none"}, "notes_on_the_results": {"notes": ["Charges from +2 to −2 were calculated, in a supercell of 72 atoms whose images lie 10.6 Å apart. There, at one mean-value k-point, away from Γ, VASP relaxed 20 defect structures with PBEsol, and then, with r²SCAN+rVV10, the best at each charge that the defect held. A relaxation stops, often at its first step in the second functional, once it is predicted to gain under 4 meV more in the first or 8 meV in the second, and that gain is counted. One that runs out of steps may have up to 50 meV left. The size correction (after Kumagai and Oba) uses a static permittivity of 6.8 to 10.8 by axis. Of three sites it is on the one that is lowest at a charge of 0, by 0.27 and 1.37 eV in PBEsol. Its other charges were started only there, and on another site its levels may differ. Of the six sites that Si has, only three were calculated.", "Aligned by the mean electrostatic potential, HSE06's valence-band top lies 0.28 eV below r²SCAN+rVV10's, and its conduction-band bottom 0.16 eV above r²SCAN+rVV10's, whose gap is 1.43 eV with the supercell's settings. Unless it is said below, a deep level stays put while those edges move, so its depth changes by that edge's shift.", "At a charge of 0, one P atom nearby moves 2.2 Å, into the empty site, and then has 2 P at 2.21 Å and 1 Si at 2.28 Å. At a charge of −1, with one unpaired electron and 54% of the atoms' spin on two Si, one P atom nearby moves 2.1 Å, into the empty site, and then has 2 P at 2.23 Å and 1 Si at 2.29 Å. At a charge of −2, one Si atom nearby moves 1.1 Å, to lie between two empty sites, and then has 6 P at 2.43 to 2.51 Å.", "At a charge of −1 the defect can capture a hole from the valence-band top, which frees 1.29 eV. The atoms then move, by 1.8 amu^½ Å in mass-weighted distance, and give 0.21 eV to phonons, so the emission peaks at 1.07 eV. Of that relaxation, 0.02 eV is the correction for the cell's size, mostly for the ions' polarisation beyond it. The motion and its forces are only those within the cell. By the forces that set off that motion, the phonons' mean energy is 37 meV, and so the Huang–Rhys factor is 5.7. That makes the band 0.21 eV wide at half its height in the cold, and 0.27 eV at 300 K. The two states' parabolas cross 1.3 eV up, which is the classical barrier to capture without light. Any error in HSE06's gap passes into these energies. Stiff modes rule the phonons' mean energy, so the Huang–Rhys factor is a lower bound. In our tests in GaN, this method's emission peaks were 0.15 to 0.9 eV too low.", "At a charge of +2 at least one starting structure didn't settle, or rearranged the whole cell, and is left out.", "With the Fermi level at the valence-band top, the formation energy is 3.23 eV at a charge of +2. By these runs that charge is never stable, and in a larger cell the defect may not keep it.", "The charge −1 is stable by only 0.04 eV, which is within this method's error, so it may not be stable at all. At a charge of 0 and −1 it has in effect become P on Si's site beside a vacancy of P. No barrier to that change was calculated, so a plain vacancy may persist, with other levels. Only the nearest neighbours are listed, so longer bonds may be left out."], "on_the_method": {"known_error": "This sort of defect wasn't checked systematically, but donors' levels deeper than 0.1 eV were 0.4 eV from measured ones on average, and anion vacancies' 0.6 eV; formation energies were 0.5 eV off for Schottky and Frenkel pairs, nearly all in halides, and a like calculation of neutral oxygen vacancies was 0.8 eV off."}}, "run_times": {"this_property": ["Our DFT code, r²SCAN single point (24 atoms, 20 k-points): 20 s on 4 vCPUs (AMD EPYC).", "Our DFT code, r²SCAN single point (24 atoms, 135 k-points): 18 s on 16 vCPUs (AMD EPYC).", "Our DFT code, r²SCAN single point with band energies, 3 runs (24 atoms, 20 k-points): from 9 s (bands at 15 k-points) to 26 s (bands at 67 k-points) on 16 vCPUs (AMD EPYC), summing to 50 s.", "Our DFT code, HSE06 single point with band energies (24 atoms, 40 k-points, bands at 5 k-points): 3.5 min on 32 vCPUs (AMD EPYC).", "Our DFT code, r²SCAN single point with band energies (24 atoms, 81 k-points, bands at 4 k-points): 11 s on 16 vCPUs (AMD EPYC).", "Our DFT code, r²SCAN DFPT Γ-point phonons, permittivity and Born charges with their ground state (24 atoms, 40 k-points, further k-points of its own for the field's response): 2.0 min on 16 vCPUs (AMD EPYC).", "pydefect, finite-size charge corrections, 17 runs: 2 to 3 s each on 4 vCPUs, summing to 38 s.", "Its runs, timed or not, include those on the perfect crystal, and any on an element, but not those behind its hull of competing phases."]}}